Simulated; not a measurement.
{"formula": "Cu(O2)F", "space_group": "Pmn2_1", "property": "effective masses", "method": {"name": "r²SCAN without spin–orbit coupling or phonons, as the bare bands' conductivity masses, averaged over each edge's carriers at 300 K", "program": "The DFT code and BoltzTraP2 26.3.1", "known_error": "We have no test on magnets, whose masses depend strongly on the functional."}, "notes": ["A carrier's mass is the harmonic mean over directions.", "The distance to the next band is the least at one k-point, among the states within 0.1 eV of the edge.", "The moments are held in their order, which a real crystal may have lost at 300 K. Another order, even of nearly the same energy, can halve or double a heavy mass.", "Coordinates of k are in the reciprocal axes of the conventional cell.", "The remaining notes are on the crystal's structure and ground state.", "r²SCAN can choose the wrong magnetic order, or give one to a crystal that really has none."], "caution": "Some of these results are doubtful; see the notes after them.", "structure": {"cell": {"a": 3.094, "b": 5.77, "c": 4.612}, "sites": [["Cu", "2a", 0, 0.206, 0], ["O", "2a", 0, 0.3977, 0.3384], ["O", "2a", 0, 0.622, 0.3078], ["F", "2a", 0, 0.9854, 0.6762]], "relaxed_in": "r²SCAN", "starting_structure": "a calculated one from the Alexandria database"}, "values": {"electron_mass_mₑ": 1.2, "electron_masses_by_direction_mₑ": {"along c": 0.86, "along b": 1.1, "along a": 2.2}, "electron_density_of_states_mass_mₑ": 2.4, "effective_density_of_conduction_states_at_300_K_per_cm3": 9.6e+19, "conduction_bottom_at": "zone-boundary point k = (0.5, 0.5, 0)", "distance_to_the_next_conduction_band_of_its_spin_eV": 0.14, "hole_mass_mₑ": 2.8, "hole_masses_by_direction_mₑ": {"along b": 2.0, "along a": 2.2, "along c": 8.6}, "hole_density_of_states_mass_mₑ": 6.8, "effective_density_of_valence_states_at_300_K_per_cm3": 4.4e+20, "valence_top_at": "near k = (0.15, 0, 0)", "distance_to_the_next_valence_band_of_its_spin_eV": 0.15}, "ground_state": {"method": "r²SCAN", "program": "dft", "energy_above_hull_meV_per_atom": 138, "magnetic_order": "antiferromagnetic"}, "notes_on_the_results": {"notes": ["HSE06 puts the valence top at Γ, so the holes' masses may differ from these.", "The gap of these bands, 0.21 eV, is well under HSE06's, 0.64, but HSE06 can overstate the gaps of such compounds, so either may be the nearer.", "The real crystal may be a metal, without these band edges.", "The remaining notes are on the crystal's structure and ground state.", "Without a U, the gap in r²SCAN of a compound with moments on an open d shell can be several times too narrow."]}, "run_times": {"this_property": ["r²SCAN single point with band energies, 5 runs (8 atoms, 432 k-points, spin-polarised): from 9 s (bands at 263 k-points) to 14 s (bands at 282 k-points) on 16 vCPUs (AMD EPYC), summing to 59 s.", "r²SCAN single point with band energies (8 atoms, 432 k-points, bands at 1 k-point, spin-polarised): 22 s on 4 vCPUs (AMD EPYC).", "BoltzTraP2, band interpolation and Boltzmann transport (8 atoms, 8 bands, 685 irreducible k-points): 20 s on 4 vCPUs (AMD EPYC).", "Together these used 19 vCPU-minutes."]}}